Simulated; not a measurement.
{"formula": "CaSbF5", "space_group": "Cc", "property": "Bader charges", "method": {"name": "r²SCAN, with Bader's analysis of the density", "program": "our DFT code", "known_error": "In our tests on over 100 crystals, our DFT code's and VASP's mean charges of an element differed by 0.01 e in the median, and by about 0.3 e at most, in perchlorates, where our DFT code's match a calculation with all the electrons."}, "notes": ["A Bader charge is not an oxidation state: in a salt it's usually smaller, and in an alloy it also counts how the atoms share the space.", "Our own script averages the atoms' charges, and gives any maximum of the density on a bond between two like atoms of a non-metal or metalloid to those atoms.", "The values leave out spin–orbit coupling.", "The remaining notes are on the crystal's structure and ground state.", "The gap of a halide in r²SCAN is typically 25 to 35% too narrow, by our tests."], "values": {"mean_charges_e": {"Ca": 1.71, "Sb": 2.25, "F": -0.79}, "mean_basin_volumes_Å3": {"Ca": 12.6, "Sb": 18.9, "F": 16.7}}, "structure": {"cell": {"a": 8.476, "b": 6.852, "c": 8.442, "beta": 108.54}, "sites": [["Ca", "4a", 0, 0.0042, 0], ["Sb", "4a", 0.013, 0.4555, 0.7748], ["F", "4a", 0.0238, 0.122, 0.7554], ["F", "4a", 0.2315, 0.4984, 0.9799], ["F", "4a", 0.2615, 0.0773, 0.1513], ["F", "4a", 0.4439, 0.1603, 0.4585], ["F", "4a", 0.4496, 0.2151, 0.8579]], "relaxed_in": "r²SCAN", "starting_structure": "a calculated one from the Alexandria database"}, "ground_state": {"method": "r²SCAN", "program": "our DFT code", "energy_above_hull_meV_per_atom": 61, "magnetic_order": "none"}, "notes_on_the_results": {"notes": ["The remaining notes are on the crystal's structure and ground state.", "Another structure of this formula, one from the Materials Project in space group Cmcm, lies 51 meV per atom below the crystal."]}, "run_times": {"this_property": ["Our DFT code, r²SCAN single point with Bader charges (14 atoms, 192 k-points): 13 s on 16 vCPUs (Intel Xeon)."]}}